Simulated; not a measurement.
{"formula": "BaCaGe", "space_group": "P4/nmm", "property": "electric field gradients and quadrupole couplings", "method": {"name": "r²SCAN", "program": "dft", "known_error": "In our tests on 74 crystals, 83 quadrupole couplings of various elements lay typically 10% from the measured ones, and within 25% four times in five, though small ones can be far off."}, "notes": ["The gradients are for atoms at rest. Vzz is the tensor's principal value of largest size. A coupling is the size of eQVzz/h, for the isotope's tabulated quadrupole moment Q (Stone, IAEA, INDC(NDS)-0833, 2021)."], "caution": "The crystal's structure or ground state is in some doubt; see the notes after the results.", "values": {"sites": {"Ba": {"Vzz_1e21_V_per_m2": 2.88, "asymmetry": 0.0, "Vzz_axis": "along c (towards a neighbouring Ge)", "isotope": "137Ba", "quadrupole_coupling_size_MHz": 16.4, "highest_NQR_line_MHz": 8.2}, "Ca": {"Vzz_1e21_V_per_m2": 0.87, "asymmetry": 0.0, "isotope": "43Ca", "quadrupole_coupling_size_MHz": 0.859, "highest_NQR_line_MHz": 0.184}, "Ge": {"Vzz_1e21_V_per_m2": 1.03, "asymmetry": 0.0, "isotope": "73Ge", "quadrupole_coupling_size_MHz": 4.89, "highest_NQR_line_MHz": 0.814}}}, "structure": {"origin_choice": 2, "cell": {"a": 5.08, "c": 7.917}, "sites": [["Ba", "2c", 0.25, 0.25, 0.3637], ["Ca", "2a", 0.75, 0.25, 0], ["Ge", "2c", 0.25, 0.25, 0.7824]], "relaxed_in": "r²SCAN", "starting_structure": "a calculated one from the Alexandria database"}, "ground_state": {"method": "r²SCAN", "program": "dft", "energy_above_hull_meV_per_atom": 0, "magnetic_order": "none"}, "notes_on_the_results": {"notes": ["The remaining notes are on the crystal's structure and ground state.", "In r²SCAN, a gap as narrow as this crystal's is often half the real one, or less."]}, "run_times": {"this_property": ["r²SCAN single point with electric field gradients (6 atoms, 192 k-points): 10 s on 4 vCPUs (AMD EPYC)."]}}